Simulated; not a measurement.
{"formula": "RuGa6", "space_group": "Cmcm", "property": "Bader charges", "method": {"name": "r²SCAN, with Bader's analysis of the density", "program": "our DFT code", "known_error": "In our tests on over 100 crystals, our DFT code's and VASP's mean charges of an element differed by 0.01 e in the median, and by about 0.3 e at most, in perchlorates, where our DFT code's match a calculation with all the electrons."}, "notes": ["Sites are numbered by element in the order of the structure's list, and are given only where an element's atoms differ by 0.05 e or more.", "A Bader charge is not an oxidation state: in a salt it's usually smaller, and in an alloy it also counts how the atoms share the space.", "Our own script averages the atoms' charges, and gives any maximum of the density on a bond between two like atoms of a non-metal or metalloid to those atoms.", "Electrons between the atoms, as in an electride, count as an atom's unless the density has a maximum there."], "structure": {"cell": {"a": 7.308, "b": 6.609, "c": 9.33}, "sites": [["Ru", "4c", 0, 0.035, 0.25], ["Ga", "8e", 0.183, 0, 0], ["Ga", "8f", 0, 0.3651, 0.1044], ["Ga", "8g", 0.1797, 0.7033, 0.25]], "relaxed_in": "r²SCAN", "starting_structure": "a calculated one from the Alexandria database"}, "values": {"mean_charges_e": {"Ru": -0.8, "Ga": 0.13}, "charges_of_unlike_sites_e": {"Ga1": 0.07, "Ga2": 0.06, "Ga3": 0.26}, "mean_basin_volumes_Å3": {"Ru": 18.1, "Ga": 15.8}}, "ground_state": {"method": "r²SCAN", "program": "our DFT code", "energy_above_hull_meV_per_atom": 119, "magnetic_order": "none"}, "run_times": {"this_property": ["Our DFT code, r²SCAN single point with Bader charges (14 atoms, 400 k-points): 21 s on 16 vCPUs (Intel Xeon)."]}}